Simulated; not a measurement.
{"formula": "LaTe2S", "space_group": "Cmcm", "property": "electric field gradients and quadrupole couplings", "method": {"name": "r²SCAN+rVV10", "program": "dft", "known_error": "In our tests on 74 crystals, 83 quadrupole couplings of various elements lay typically 10% from the measured ones, and within 25% four times in five, though small ones can be far off."}, "notes": ["The gradients are for atoms at rest. Vzz is the tensor's principal value of largest size. A coupling is the size of eQVzz/h, for the isotope's tabulated quadrupole moment Q (Stone, IAEA, INDC(NDS)-0833, 2021). A site's number counts its element's sites in the structure's order.", "Spin–orbit coupling is left out, which can move the gradients at and beside Te. In our tests it moved some heavy elements' by next to nothing, and Bi's in Bi₂Se₃ by over half."], "caution": "Some of these results are doubtful; see the notes after them.", "structure": {"cell": {"a": 4.27, "b": 25.263, "c": 4.255}, "sites": [["La", "4c", 0, 0.1817, 0.25], ["Te", "4c", 0, 0.5746, 0.25], ["Te", "4c", 0, 0.9255, 0.25], ["S", "4c", 0, 0.2955, 0.25]], "relaxed_in": "r²SCAN+rVV10", "starting_structure": "a calculated one from the Open Quantum Materials Database"}, "values": {"sites": {"La": {"Vzz_1e21_V_per_m2": -3.54, "asymmetry": 0.05, "Vzz_axis": "along b (towards a neighbouring S)", "isotope": "139La", "quadrupole_coupling_size_MHz": 17.6, "highest_NQR_line_MHz": 3.77}, "Te1": {"Vzz_1e21_V_per_m2": -58.8, "asymmetry": 0.06}, "Te2": {"Vzz_1e21_V_per_m2": -58.3, "asymmetry": 0.07}, "S": {"Vzz_1e21_V_per_m2": -3.5, "asymmetry": 0.02, "isotope": "33S", "quadrupole_coupling_size_MHz": 5.88, "highest_NQR_line_MHz": 2.94}}}, "ground_state": {"method": "r²SCAN+rVV10", "program": "dft", "energy_above_hull_meV_per_atom": 0, "magnetic_order": "none"}, "notes_on_the_results": {"notes": ["At Te1, Te2 and S, a coarser mesh of k-points may change the gradient by up to a quarter, or by 0.04 × 10²¹ V/m² where it is small."]}, "run_times": {"this_property": ["r²SCAN+rVV10 single point with electric field gradients, 2 runs (8 atoms): 14 s (810 k-points) and 29 s (1,760 k-points) on 16 vCPUs (AMD EPYC)."]}}